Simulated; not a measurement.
{"formula": "LiSrAs", "space_group": "Pnma", "property": "relaxed structure and formation energy", "method": {"name": "r²SCAN", "program": "dft", "known_error": "On compounds other than oxides and halides in our tests, it missed measured formation enthalpies by 0.06 eV per atom and volumes by 1.6% on average. Its competing phases and elements may have used any of our builds. Put on one zero, their energies agreed within 0.13 meV per atom in nine of ten, but about one magnetic run in fifty ended in another state."}, "notes": ["A learned potential took the relaxation's first steps, and DFT finished it. No distortion of lower symmetry was looked for, except any that an order of spins or orbitals brings, so the crystal may be unstable against one.", "The hull is built from a list of measured and predicted phases of these elements, in the same method. Most of those were relaxed by a learned potential and then loosely by DFT, which in a few left the potential's cell as it was.", "The formation energy is relative to bcc Li, fcc Sr (ferromagnetic in r²SCAN, unlike the real metal; the moments lower that metal by about 8 meV per Sr atom) and black As (not its usual form).", "The gap in r²SCAN is typically 20 to 30% too narrow, by our tests."], "structure": {"cell": {"a": 7.632, "b": 4.512, "c": 8.086}, "sites": [["Li", "4c", 0.1533, 0.25, 0.0702], ["Sr", "4c", 0.0078, 0.25, 0.7036], ["As", "4c", 0.2764, 0.25, 0.4048]], "relaxed_in": "r²SCAN", "before_relaxation": {"source": "a measured one from the Crystallography Open Database", "space_group": "Pnma", "cell": {"a": 7.646, "b": 4.516, "c": 8.04}, "sites": [["Li", "4c", 0.157, 0.25, 0.074], ["Sr", "4c", 0.0064, 0.25, 0.7064], ["As", "4c", 0.275, 0.25, 0.4062]]}}, "values": {"formation_energy_eV_per_atom": -1.207, "energy_above_hull_meV_per_atom": 0, "cohesive_energy_eV_per_atom": 3.29, "band_gap_eV": 1.5, "gap_is_direct": true, "least_direct_gap_eV": 1.5, "density_g_per_cm3": 4.04, "volume_Å3_per_atom": 23.21, "magnetic_order": "none", "dimensions_of_bonding": 3, "is_polar": false, "nearest_neighbours_Å": {"Li–As": 2.68, "Li–Sr": 3.15}, "neighbours": {"Li": "4 As (2 at 2.68, 1 at 2.86 and 1 at 2.88 Å), 6 Sr at 3.15 to 3.60 Å and 2 Li at 3.44 Å [LiAs₄ tetrahedron, angles 104 to 115°]", "Sr": "6 Li at 3.15 to 3.60 Å and 5 As (1 at 3.17, 2 at 3.23 and 2 at 3.25 Å) [1 more As at 3.63 Å]", "As": "4 Li (2 at 2.68, 1 at 2.86 and 1 at 2.88 Å) and 5 Sr (1 at 3.17, 2 at 3.23 and 2 at 3.25 Å)"}, "shortest_distances_of_other_pairs_Å": {"Sr–Sr": 3.89}, "lowest_mixture_of_other_formulas": [{"formula": "Li4SrAs2", "space_group": "R-3m", "share_of_atoms": 0.583, "formation_energy_eV_per_atom": -1.001, "structure_is_by_analogy": true}, {"formula": "Sr3As2", "space_group": "Pnma", "share_of_atoms": 0.417, "formation_energy_eV_per_atom": -1.347, "structure_is_by_analogy": true}], "energy_above_that_mixture_meV_per_atom": -62}, "measured": ["Measured at 295 K: a = 7.646 Å, b = 4.516 Å and c = 8.040 Å (Feng et al., Inorganic Chemistry, 2013; COD 4335613). The relaxed volume is 0.3% larger. In the measured cell, the relaxed fractional coordinates put every atom within 0.05 Å of its measured place.", "Measured: volume 23.13 Å³/atom (295 K, diffraction)."], "notes_on_the_results": {"notes": ["Through its 4 As, Li shares edges with 2 Li and 6 Sr, and corners with 8 Li (Li–As–Li 113 to 123°) and 8 Sr. Through its 5 As, Sr shares edges with 6 Li and 6 Sr, and corners with 8 Li and 8 Sr (Sr–As–Sr 134 to 136°).", "Another structure of this formula, one built by analogy with a form of LiSrP, in space group P6_3/mmc, lies 2 meV per atom below the crystal, which counts as a tie, and its volume is about 3% larger.", "The relaxed crystal is itself among the listed phases, one from the Materials Project, and the Materials Project or the COD lists a sample in its space group.", "No moments survive from a start with parallel spins.", "The band gap is direct, at Γ."]}, "run_times": {"relaxation_and_ground_state": ["r²SCAN single point, 2 runs (12 atoms): 12 s (45 k-points, spin-polarised) and 13 s (144 k-points) on 4 vCPUs (Intel Xeon).", "r²SCAN relaxation (12 atoms, 45 k-points, 4 steps): 8 s on 4 vCPUs (Intel Xeon 6975P-C).", "r²SCAN single point with band energies, 2 runs (12 atoms, 45 k-points): 6 s (bands at 4 k-points) and 12 s (bands at 68 k-points) on 4 vCPUs (Intel Xeon 6975P-C).", "Together these used 3.4 vCPU-minutes."]}}